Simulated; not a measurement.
{"formula": "K3U3VSe8", "space_group": "R-3m", "property": "electric field gradients and quadrupole couplings", "method": {"name": "r²SCAN+rVV10", "program": "dft", "known_error": "In our tests on 74 crystals, none a known magnet or with a U, 83 quadrupole couplings lay typically 10% from the measured ones, but small ones can be far off, and in four salts with nearly degenerate d orbitals Fe's Mössbauer splittings were mostly 1.6 to 3 times too large."}, "notes": ["The gradients are for atoms at rest. Vzz is the tensor's principal value of largest size. A coupling is the size of eQVzz/h, for the isotope's tabulated quadrupole moment Q (Stone, IAEA, INDC(NDS)-0833, 2021). A site's number counts its element's sites in the structure's order.", "Spin–orbit coupling is left out, which can move the gradients at and beside U. In our tests it moved some heavy elements' by next to nothing, and Bi's in Bi₂Se₃ by over half.", "The gradients are those of the magnetic state, whose order, uneven filling of the orbitals or slight distortion can give a site a gradient or an asymmetry that the structure's symmetry forbids. Where it makes a site's atoms differ, the largest is given. An NQR line leaves out the hyperfine field of that order, which would split it.", "The remaining notes are on the crystal's structure and ground state.", "A partly filled 5f shell has several states in r²SCAN, and a calculation can end in one that is up to 0.1 eV per atom above the lowest, with another gap and another ranking of the magnetic orders.", "The ground state's moments on uranium are the spins alone, without the orbital moments that spin–orbit coupling brings. The real moments on uranium, and their order, may be quite different, or they may vanish.", "r²SCAN puts the filled 5f levels of uranium too high and the empty ones too low, which can close a gap, and then makes its magnetic order unreliable.", "Without a U, r²SCAN+rVV10 can turn an insulating sulfide or selenide with moments into a metal, as r²SCAN did GaV₄S₈ in our tests, though most such metals had no gap in HSE06 either.", "r²SCAN+rVV10 can give a metal moments that are too large, or that the real one lacks, and can choose the wrong order."], "caution": "Some of these results are doubtful; see the notes after them.", "structure": {"cell": {"a": 8.217, "c": 23.078}, "sites": [["K", "9d", 0.5, 0, 0.5], ["U", "9e", 0.5, 0, 0], ["V", "3a", 0, 0, 0], ["Se", "6c", 0, 0, 0.2626], ["Se", "18h", 0.1596, 0.8404, 0.0659]], "relaxed_in": "r²SCAN+rVV10", "starting_structure": "a calculated one from the Alexandria database"}, "values": {"sites": {"K": {"Vzz_1e21_V_per_m2": -1.68, "asymmetry": 0.34, "isotope": "39K", "quadrupole_coupling_size_MHz": 2.45, "highest_NQR_line_MHz": 1.25}, "U": {"Vzz_1e21_V_per_m2": null}, "V": {"Vzz_1e21_V_per_m2": -1.88, "asymmetry": 0.0, "Vzz_axis": "along c", "isotope": "51V", "quadrupole_coupling_size_MHz": 2.36, "highest_NQR_line_MHz": 0.507}, "Se1": {"Vzz_1e21_V_per_m2": 1.12, "asymmetry": 0.0}, "Se2": {"Vzz_1e21_V_per_m2": 4.8, "asymmetry": 0.13}}}, "ground_state": {"method": "r²SCAN+rVV10", "program": "dft", "energy_above_hull_meV_per_atom": 24, "magnetic_order": "ferromagnetic", "kind_of_order_is_decided_in_this_method": false}, "notes_on_the_results": {"notes": ["In 10²¹ V/m², Vzz comes out as +9.45 (asymmetry 0.07) at U. That isn't given as a value, since the f shell may be partly filled, and this calculation can't be relied on for which of its orbitals are filled.", "By Löwdin's projections, V's d orbitals hold 3.69 electrons, and dxy + dx²−y² − (dxz + dyz)/2 − dz² is −0.12, with z along the axis of Vzz. These counts move charge from anions to cations, so they compare only between sites with like neighbours, and to about 0.03 electron. A positive imbalance makes Vzz more positive, but uneven p orbitals, which aren't counted, often outweigh it.", "At K, Se1 and Se2, a coarser mesh of k-points may change the gradient by up to a quarter, or by 0.04 × 10²¹ V/m² where it is small.", "The remaining notes are on the crystal's structure and ground state.", "The magnetic order is undecided, since the lowest states are too close to rank with confidence."]}, "run_times": {"this_property": ["r²SCAN+rVV10 single point with electric field gradients, 2 runs (15 atoms, spin-polarised): 67 s (448 k-points) and 3.5 min (6×6×6 k-mesh) on 16 vCPUs.", "r²SCAN+rVV10 single point (15 atoms, 6×6×6 k-mesh, spin-polarised): 2.9 min on 16 vCPUs (Intel Xeon).", "Together these used 2.0 vCPU-hours."]}}